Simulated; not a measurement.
{"formula": "CaAg2SiTe4", "space_group": "I222", "property": "optical response and colour of a metal", "method": {"name": "r²SCAN+rVV10", "program": "dft", "known_error": "In our tests on 21 metals, its reflectance near 633 nm missed the measured one by 4 percentage points in the median, but by 19 to 28 in copper, TiN and AuAl₂, and in an earlier test by 38 in VN."}, "notes": ["The spectrum is that of independent particles, without local fields or spin–orbit coupling. The free electrons' damping isn't calculated, but taken as 0.1 eV. The transitions between bands are smeared by 0.1 eV, and their lifetimes, which would smooth peaks and dips, are left out.", "A reflectance is a flat surface's at normal incidence, and the colour is that of its mirror reflection in daylight. They and ε are means over polarisations. The film is free-standing and has that mean ε, and the sunlight is AM1.5G. The sphere is far smaller than the wavelength, and a value for a range is a mean over photon energy.", "r²SCAN+rVV10 puts the filled d bands of Ag too high, so any transitions from them begin too low, in a true metal by some tenths of an eV.", "The remaining notes are on the crystal's structure and ground state.", "r²SCAN+rVV10 puts Cu's and Ag's filled d levels too high, so such a compound's gap is typically 0.6 to 1.1 eV too narrow, and can close."], "caution": "Some of these results are doubtful; see the notes after them.", "structure": {"cell": {"a": 7.522, "b": 7.887, "c": 7.908}, "sites": [["Ag", "4g", 0, 0.3125, 0], ["Ca", "2b", 0.5, 0, 0], ["Si", "2c", 0, 0, 0.5], ["Te", "8k", 0.1938, 0.1814, 0.3131]], "relaxed_in": "r²SCAN+rVV10", "starting_structure": "a calculated one from the Alexandria database"}, "values": {"unscreened_plasma_energy_of_free_electrons_eV": null, "polarisation_of_plasmon_and_onset": "none, as they are those of the mean ε", "lowest_plasmon_eV": null, "interband_onset_eV": null, "reflectance_percent": {"450 nm": 38, "550 nm": 33, "633 nm": 33, "650 nm": 33}, "permittivity_at_633_nm": {"ε1": 13, "ε2": 3.4}, "interband_ε2": {"0.5 eV": 0.68, "0.75 eV": 0.46, "1 eV": 0.49, "1.25 eV": 0.66, "1.5 eV": 1.0, "2 eV": 3.8, "3 eV": 9.9, "5 eV": 10}, "colour_CIELAB": {"L*": 65, "a*": 0, "b*": -5, "C*": 5}, "sunlight_absorbed_by_an_opaque_piece_percent": 68, "daylight_through_a_10_nm_film_percent": 50, "width_of_hyperbolic_range_eV": 0.0, "absorption_of_a_small_sphere_in_water_um2_per_um3": {"400 to 700 nm": 5.1, "700 to 1350 nm": 0.57}, "mean_interband_ε2_from_800_to_2500_nm": 0.61}, "ground_state": {"method": "r²SCAN+rVV10", "program": "dft", "energy_above_hull_meV_per_atom": 70, "magnetic_order": "none"}, "notes_on_the_results": {"notes": ["In this method it is a semimetal, whose few free carriers depend on how the Fermi level is smeared. Their plasma energy comes out about 0.5 eV (0.6 along a, 0.4 along b and 0.6 along c), which is too rough to count as a value, and the plasmon gets none either.", "Up to 8 eV, the mean ε₂ of the transitions between bands has a local peak of 13 at 4.4 eV. It is already over 1 at 0.3 eV, the lowest energy that is looked at, so no onset is given. But it falls under 1 higher up. Counting only energies below 5 eV, it stays there longest from 0.42 eV, and that stretch ends at 1.50 eV.", "At 633 nm, depending on the polarisation, it reflects 36% along a, 29% along b and 35% along c, a contrast of 7 points.", "The absorption of a small sphere of it in water has no strong, clear peak between 0.5 and 5 eV, but rises to 48 μm² per μm³ by 5 eV. The sphere's plasmon needs ε₁ near −3.5 and a small ε₂.", "From 4.61 eV to 5.07 eV, ε₁ is negative for one polarisation and positive for another. But to count as hyperbolic it has to be larger in size than ε₂ in both, and no such range is 0.05 eV wide. Within that stretch it comes nearest at 4.81 eV, where ε is −2.8 + 13i along a, 2.5 + 12i along b and −0.76 + 11i along c."]}, "run_times": {"this_property": ["r²SCAN+rVV10 single point with independent-particle optics (8 atoms, 192 k-points, 48-point k-mesh for the optics, 127 bands, k·p interpolation between the k-points): 72 s on 4 vCPUs (AMD EPYC)."]}}